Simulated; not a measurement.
{"formula": "Zn2GeSiP4", "space_group": "I-4", "property": "point defect", "of": {"defect": "Al on Si's site"}, "method": {"name": "HSE06 supercell at one k-point, with the atoms held where r²SCAN left them after a search in PBEsol, and corrected for its size", "program": "VASP 6.6.1, with our DFT code for the band gap and the permittivities, and pydefect 0.10.1 for the correction"}, "notes": ["Charges from +1 to −1 were calculated, in a supercell of 48 atoms whose images lie 10.1 Å apart. There, at one mean-value k-point, away from Γ, VASP relaxed eight defect structures with PBEsol, and then, with r²SCAN, the best at each charge that the defect held. A relaxation stops, often at its first step in the second functional, once it is predicted to gain under 4 meV more in the first or 8 meV in the second, and that gain is counted. One that runs out of steps may have up to 50 meV left. The size correction (after Kumagai and Oba) uses a static permittivity of 11.7 to 11.9 by axis.", "Only the nearest neighbours are listed, so longer bonds may be left out.", "A shallow level's depth isn't the hybrid's own, since the model takes its mass and permittivity from the study in r²SCAN.", "The remaining notes are on the crystal's structure and ground state.", "The gap in r²SCAN is typically 20 to 30% too narrow, by our tests."], "caution": "Some of these results are doubtful; see the notes after them.", "values": {"host_band_gap_eV": 1.89, "stable_charges": [0, -1], "transition_levels": [{"charges": "0/-1", "above_valence_band_eV": 0.04, "below_conduction_band_eV": 1.85, "kind": "shallow acceptor"}]}, "structure": {"cell": {"a": 5.413, "c": 10.595}, "sites": [["Zn", "2a", 0, 0, 0], ["Zn", "2c", 0, 0.5, 0.25], ["Ge", "2b", 0, 0, 0.5], ["Si", "2d", 0, 0.5, 0.75], ["P", "8g", 0.2395, 0.2563, 0.6277]], "relaxed_in": "r²SCAN", "starting_structure": "a calculated one from the Open Quantum Materials Database"}, "ground_state": {"method": "r²SCAN", "program": "our DFT code", "energy_above_hull_meV_per_atom": 0, "magnetic_order": "none"}, "notes_on_the_results": {"notes": ["VASP then ran HSE06 on two of the defect's structures and on the perfect cell, with the atoms held. Those are the states that were stable in r²SCAN or might become so, and the hybrid hasn't tested any other charge. The valence-band top is the perfect cell's highest level, moved by r²SCAN's step from its k-point to the true top, and the gap of 1.9 eV is HSE06's by our DFT code.", "As the Fermi level rises through the gap, the defect's charge goes from 0 to −1. (0/−1) is shallow: no deeper state of its hole was found, and a hydrogen-like model with a calculated band mass of 0.37 free-electron masses binds it by roughly 0.036 eV. No positive state was found to be stable in the gap.", "Counting from the valence-band top, the study from r²SCAN's energies, in the same gap, has (0/−1) shallow, about 0.036 eV from the valence-band top by a hydrogen-like model.", "At a charge of −1, it has 4 P at 2.33 Å, where Si had 4 P at 2.26 Å.", "In HSE06 some of the charge is in a band at a charge of 0, so that state is left out.", "These further numbers aren't settled. A state at a charge of 0 isn't counted, since some of the charge is in a band. If it is counted, then by HSE06's own states, at 0 and −1, (0/−1) lies 0.17 eV above the valence-band top. The energy of so spread a hole depends on the cell. At its one k-point, the perfect crystal's highest filled level lies 0.24 eV below the valence-band top, and the hole gains up to 0.14 eV by exchange with itself."], "on_the_method": {"known_error": "Only two deep acceptors' levels were checked, which were 0.06 and 0.13 eV deeper than measured."}}, "run_times": {"this_property": ["Our DFT code, r²SCAN single point (8 atoms, 75 k-points): 7 s on 4 vCPUs (AMD EPYC).", "Our DFT code, HSE06 single point with band energies, 2 runs (8 atoms, 5×5×5 k-mesh): 62 s (bands at 1 k-point) and 91 s (bands at 3 k-points) on 16 vCPUs (AMD EPYC).", "Our DFT code, r²SCAN single point with band energies (8 atoms, 128 k-points, bands at 4 k-points): 10 s on 4 vCPUs (AMD EPYC).", "Our DFT code, r²SCAN DFPT Γ-point phonons, permittivity and Born charges with their ground state (8 atoms, 5×5×5 k-mesh, further k-points of its own for the field's response): 27 s on 16 vCPUs (AMD EPYC).", "pydefect, finite-size charge corrections, 8 runs: 2 s each on 4 vCPUs, summing to 16 s.", "Its runs, timed or not, include those on the perfect crystal, and the semilocal search for the defect's structures."]}}